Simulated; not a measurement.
{"formula": "CaNi3O4", "space_group": "Pm-3n", "property": "quasiparticle band gap", "method": {"name": "G₀W₀ from r²SCAN, without phonons or spin–orbit coupling", "program": "dft", "known_error": "In our tests on nine compounds of Fe, Co, Ni, Ru or Pt without moments, whose gaps are under 3 eV, G₀W₀ from r²SCAN missed the measured gap by 0.25 eV on average, and was usually too wide."}, "notes": ["The remaining notes are on the crystal's structure and ground state.", "In a compound of low-spin Fe, Co or Ni without moments, the gap in r²SCAN+U can be too wide as well as too narrow."], "structure": {"cell": {"a": 5.404}, "sites": [["Ca", "2a", 0, 0, 0], ["Ni", "6c", 0.25, 0, 0.5], ["O", "8e", 0.25, 0.25, 0.25]], "relaxed_in": "r²SCAN+U (U = 2.4 eV on Ni)", "starting_structure": "a guess, made by putting other elements into another crystal's structure, and relaxing or resizing it with learned potentials"}, "values": {"band_gap_eV": null}, "ground_state": {"method": "r²SCAN+U", "program": "dft", "energy_above_hull_meV_per_atom": 248, "band_gap_eV": 0.34, "magnetic_order": "none"}, "notes_on_the_results": {"notes": ["G₀W₀ gives no result, since r²SCAN leaves this crystal with no gap, or one under 0.1 eV, and so would screen it as a metal."]}, "run_times": {"this_property": ["r²SCAN ground state for G₀W₀, unfinished (16 atoms, 32 k-points): 6 s on 4 vCPUs (AMD EPYC)."]}}